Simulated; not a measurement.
{"formula": "Be(BH4)2", "space_group": "C2/c", "property": "electric field gradients and quadrupole couplings", "method": {"name": "r²SCAN+rVV10", "program": "dft", "known_error": "In our tests on 74 crystals, 83 quadrupole couplings of various elements lay typically 10% from the measured ones, and within 25% four times in five, though small ones can be far off."}, "notes": ["The gradients are for atoms at rest. Vzz is the tensor's principal value of largest size. A coupling is the size of eQVzz/h, for the isotope's tabulated quadrupole moment Q (Stone, IAEA, INDC(NDS)-0833, 2021). A site's number counts its element's sites in the structure's order.", "Our tests had no ²H.", "The remaining notes are on the crystal's structure and ground state.", "The gap in r²SCAN+rVV10 is typically 20 to 30% too narrow, by our tests."], "structure": {"cell": {"a": 10.515, "b": 6.542, "c": 6.269, "beta": 126.82}, "sites": [["Be", "4e", 0, 0.0366, 0.25], ["B", "8f", 0.0895, 0.2052, 0.5749], ["H", "8f", 0.0526, 0.2076, 0.1082], ["H", "8f", 0.1182, 0.131, 0.7802], ["H", "8f", 0.1407, 0.3752, 0.6212], ["H", "8f", 0.1645, 0.0966, 0.5245]], "relaxed_in": "r²SCAN+rVV10", "starting_structure": "a calculated one from the Alexandria database"}, "values": {"sites": {"Be": {"Vzz_1e21_V_per_m2": -0.25, "asymmetry": 0.5, "isotope": "9Be", "quadrupole_coupling_size_MHz": 0.316, "highest_NQR_line_MHz": 0.165}, "B": {"Vzz_1e21_V_per_m2": -1.0, "asymmetry": 0.78, "Vzz_axis": "towards a neighbouring H", "isotope": "11B", "quadrupole_coupling_size_MHz": 0.984, "highest_NQR_line_MHz": 0.54}, "H1": {"Vzz_1e21_V_per_m2": 1.62, "asymmetry": 0.27, "isotope": "2H", "quadrupole_coupling_size_MHz": 0.112, "highest_NQR_line_MHz": 0.092}, "H2": {"Vzz_1e21_V_per_m2": 1.9, "asymmetry": 0.26, "isotope": "2H", "quadrupole_coupling_size_MHz": 0.132, "highest_NQR_line_MHz": 0.107}, "H3": {"Vzz_1e21_V_per_m2": 2.0, "asymmetry": 0.03, "isotope": "2H", "quadrupole_coupling_size_MHz": 0.138, "highest_NQR_line_MHz": 0.105}, "H4": {"Vzz_1e21_V_per_m2": 1.49, "asymmetry": 0.45, "isotope": "2H", "quadrupole_coupling_size_MHz": 0.103, "highest_NQR_line_MHz": 0.089}}}, "ground_state": {"method": "r²SCAN+rVV10", "program": "dft", "energy_above_hull_meV_per_atom": 21, "magnetic_order": "none"}, "notes_on_the_results": {"notes": ["By Löwdin's projections, B's p orbital along the axis of Vzz holds 1.02 electrons, and the two across it 0.81 each on average. These counts move charge from anions to cations, so they compare only between sites with like neighbours, and to about 0.03 electron. In our tests such counts followed large changes of a gradient, but not always those of about 10%.", "The remaining notes are on the crystal's structure and ground state.", "The crystal lies 21 meV per atom above another structure of this formula, in space group I4_1cd."]}, "run_times": {"this_property": ["r²SCAN+rVV10 single point with electric field gradients (22 atoms, 6×6×6 k-mesh): 5 s on 16 vCPUs (Intel Xeon).", "r²SCAN+rVV10 single point (22 atoms, 6×6×6 k-mesh): 8 s on 16 vCPUs (Intel Xeon).", "Together these used 3.5 vCPU-minutes."]}}